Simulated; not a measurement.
{"series": "The Σ17 (223)[1-10] symmetric tilt boundary in rock salt crystals", "what_changes": "the crystal", "about": "These values are gathered from the members' own records, and the series may have further members that aren't given here. A pair of members is compared in the methods that have both. The methods disagree on it if two put it in opposite orders, each by more than any stated margin, and it's otherwise too close to tell if one is within that margin. Signs are counted likewise. A percentage is null where the mean size is within the margin. Agreement between methods doesn't show that they're right.", "quantities": [{"quantity": "the boundary's energy, in J/m²"}, {"quantity": "the work of separation, in J/m²"}, {"quantity": "the excess volume, in Å³/Å²", "methods_and_checks": [{"for": ["HfN", "ZrN"], "about": "DFT at 0 K in the DFT code, on the lowest form that a search with potentials found, but for any that was set aside. r²SCAN relaxed it, and PBEsol and RPBE are single points, scaled to their own bulk volumes. The boundary has the crystal's own composition. The parted faces keep the boundary's repeat, with no larger reconstruction, and may keep part of the boundary. A larger repeat or a further search may find a weaker cut. Our energies of conducting compounds' boundaries have no lab check, as we found no usable measurement."}, {"for": ["MgO"], "about": "DFT at 0 K in the DFT code, on the lowest form that a search with potentials found, but for any that was set aside. r²SCAN relaxed it, and HSE06 and PBEsol are single points, scaled to their own bulk volumes. The boundary has the crystal's own composition. The parted faces keep the boundary's repeat, or a small multiple of it, with no larger reconstruction, and may keep part of the boundary. A larger repeat or a further search may find a weaker cut. Too few measurements could be compared to pass or fail our energies of oxides' boundaries. The mean error of r²SCAN was 0.83 J/m² for 2 loosely measured polycrystals, MgO and Al₂O₃ (45% of their size). Two or three ordered boundaries stood for each."}, {"for": ["TaC", "TiC", "TiN"], "about": "DFT at 0 K in the DFT code, on the lowest form that a search with potentials found, but for any that was set aside. r²SCAN relaxed it, and PBEsol and RPBE are single points, scaled to their own bulk volumes. The boundary has the crystal's own composition. The parted faces keep the boundary's repeat, or a small multiple of it, with no larger reconstruction, and may keep part of the boundary. A larger repeat or a further search may find a weaker cut. Our energies of conducting compounds' boundaries have no lab check, as we found no usable measurement."}], "members": [{"member": "HfN", "note": "Few or none of the search's random starts led straight to this form, so a lower one may well exist. The grains are distorted even in their middles (an atom's neighbours lie up to 0.13 Å from their places), so the two boundaries interact. ", "r²SCAN": 0.47}, {"member": "MgO", "r²SCAN": 0.49}, {"member": "TaC", "r²SCAN": 0.24}, {"member": "TiC", "note": "Few or none of the search's random starts led straight to this form, so a lower one may well exist.", "r²SCAN": 0.27}, {"member": "TiN", "r²SCAN": 0.37}, {"member": "ZrN", "r²SCAN": 0.48}]}]}